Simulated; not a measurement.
{"fragment": "Ta(CO)", "formula": "TaCO", "face": "TaSi₂(10-12)", "about": "Part of a network of reactions for the thermal atomic layer deposition of TaSi2 on itself. The slab was cut from the crystal at rev-vdW-DF2's lattice (a = 4.800, c = 6.586 Å), and is 7.6 Å thick, with its lowest 52% of atoms held and Si outermost. In rev-vdW-DF2 it had the lowest surface energy of 24 endings of 6 low-index faces that aren't polar, each in its smallest cell, at chemical potentials midway between those of the film's equilibria with its two neighbouring solids. In rev-vdW-DF2's tests of this slab with Cl, CO and an adatom, a finer k-mesh than the energies' moved an energy of adsorption by up to 0.009 eV (0.6%), a wider cell (where the site was the same) by 0.01 eV (0.7%), and more held layers by 0.06 eV (3.8%), where the percentages are of those energies' mean size.", "method": "Plane-wave PAW DFT. rev-vdW-DF2 made the structures and vibrations, from starts that learned potentials proposed, and r²SCAN+rVV10, optB88-vdW and RPBE are single points on those structures. optB88-vdW is close kin to rev-vdW-DF2, so their agreement shows little, and RPBE has no dispersion, so it binds large fragments too weakly. A star marks what is adsorbed. Each fragment is alone in its cell on a clean face, where a film that grows is crowded and rough. Energies are electronic, with no zero-point energy unless they say so. The slab is Ta27Si60, with its lowest 45 atoms held, in a cell of 1.53 nm² by 25 Å, with a dipole correction. Its k-mesh is 2×2 shifted for structures and 3×3 shifted for energies, which are extrapolated from a Gaussian smearing of 0.2 eV. Each energy had a search for lower electronic states. rev-vdW-DF2's also tested for a magnet, and the other methods have spin only where it found one. Free molecules and solids were relaxed in rev-vdW-DF2 too, in cells and meshes of their own, and each method has one cutoff for them and the slab. Atoms count as bonded within 1.22 times the sum of their covalent radii plus 0.1 Å, and hollows of different stacking aren't told apart. Wavenumbers are with the slab held still, so by the reduced mass the stretch of a bond to one of its atoms is too low, by up to about half where that atom is much the lighter.", "search": "The learned potential PET-MAD relaxed 112 starts, which were made by docking it at random sites. It then tried 64 changes to the lowest. Another learned potential relaxed 144 more starts. DFT relaxed 5 of the proposed structures.", "known_errors": ["Against 9 binding energies of H, O and small molecules on Ru, Rh and Ir, derived from measurements, the mean absolute error was 0.33 eV (29% of the mean size) in rev-vdW-DF2, 0.49 (43%) in r²SCAN+rVV10, 0.33 (29%) in optB88-vdW and 0.29 (25%) in RPBE. In rev-vdW-DF2, all of them were too strong. RPBE's error is mostly that of NH₃ and two alkanes, which it binds too weakly or not at all. In rev-vdW-DF2, 7 differences between them of over 0.2 eV (0.61 on average) were 25% off, and 100% had the right sign. So rev-vdW-DF2 missed our pass mark (0.2 eV and 25%, with differences under 50% off and 85% right in sign). Trends between faces are barely tested. No measured case had a halogen, a precursor or a large ligand, or was on Mo or a compound.", "In all 26 whole reactions that were checked against tabulated enthalpies (of metal halides, carbonyls and RuO₄), all four methods put the way from the gaseous precursor to the film too far uphill, by a mean 1.6 to 1.9 eV a molecule (47% to 57% of the mean size). Their spread doesn't show this error, and how it's shared among the steps is unknown.", "A random 75 early fragments were searched again, about three times as hard and from another seed. In rev-vdW-DF2 that found a state over 0.1 eV lower (3% of a mean formation energy) in 6 of them, by at most 0.8 eV. The larger ones among them had had about 50 to 65 starts on PET-MAD, where later ones have 112."], "formation_energy_eV": {"reaction": "Ta(solid) + CH4(g) + H2O(g) → Ta(CO)* + 3 H2(g)", "rev-vdW-DF2": 1.28, "r²SCAN+rVV10": 1.39, "optB88-vdW": 1.23, "RPBE": 1.8, "range": "0.57 eV, 40% of their mean size (0.16 eV without RPBE)", "signs": "agree"}, "in_rev-vdW-DF2": {"bonded": "Ta to 3 Si and 3 Ta; C to 1 Si and 2 Ta", "bonds_to_the_slab_Å": {"Ta1–Si(s)": [2.52, 2.59, 2.62], "Ta1–Ta(s)": [2.76, 3.03, 3.29], "C2–Si(s)": [1.83], "C2–Ta(s)": [2.24, 2.39]}, "own_bonds_Å": {"Ta1–C2": 2.14, "Ta1–O3": 1.95, "C2–O3": 1.42}, "bader_charge_e": -0.79, "bader_charges_e": {"Ta1": 1.18, "C2": -1.01, "O3": -0.97}, "work_function_eV": {"clean": 4.94, "with_it": 4.92}, "d_band_centre_of_the_bonded_atoms_when_clean_eV": 0.61, "largest_move_of_a_slab_atom_Å": 1.29, "wavenumbers_cm-1": "116 135 155 183 336 363 504 666 973", "poses_and_their_eV_above_it_on_the_structures_mesh": [["Ta to 3 Si and 3 Ta; C to 1 Si and 2 Ta", 0.0], ["Ta to 3 Si and 3 Ta; C to 1 Ta", 0.47], ["Ta to 4 Si and 2 Ta; C to 1 Si and 1 Ta", 0.57], ["Ta to 5 Si and 3 Ta", 0.61]], "structure_Å": "Ta1 0.00 0.00 0.50; C2 2.07 0.55 0.64; O3 1.32 0.51 1.85; Si(s) 0.28 -0.71 -2.01; Ta(s) 1.22 1.76 -1.24; Ta(s) -2.08 -1.85 -1.25; Ta(s) 2.51 -1.15 -0.75; Si(s) -2.48 0.48 -0.09; Si(s) 0.15 -2.48 0.09; Si(s) 3.58 1.44 0.13"}, "notes_on_the_results": {"doubts": ["It moves an atom of the slab by 1.29 Å, so it doesn't simply lie on the face as that was cut."]}, "run_times": ["a search for a fragment's poses with the learned potential PET-MAD (90 atoms): 595 s on 16 vCPUs (Intel Xeon).", "relaxations with a learned potential, and not DFT (90 atoms): 21 s on one shared H100.", "rev-vdW-DF2 relaxation of a slab, 6 runs (87 to 90 atoms): 36 to 540 s each on 16 vCPUs (AMD EPYC, Intel Xeon).", "rev-vdW-DF2 single point on a slab, with a search for lower electronic states, 3 runs (87 to 90 atoms): 24 to 436 s each on 16 vCPUs (AMD EPYC, Intel Xeon).", "r²SCAN+rVV10 single point on a slab, with a search for lower electronic states, 2 runs (87 to 90 atoms): 135 to 196 s each on 16 vCPUs (AMD EPYC).", "optB88-vdW single point on a slab, with a search for lower electronic states, 2 runs (87 to 90 atoms): 43 to 128 s each on 16 vCPUs (AMD EPYC, Intel Xeon).", "RPBE single point on a slab, with a search for lower electronic states, 2 runs (87 to 90 atoms): 48 to 190 s each on 16 vCPUs (AMD EPYC, Intel Xeon).", "rev-vdW-DF2 force constants of an adsorbate by finite differences in the DFT code (90 atoms): 422 s on 16 vCPUs (AMD EPYC)."]}